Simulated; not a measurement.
{"formula": "Ca2Pt2In", "space_group": "C2/c", "property": "relaxed structure and formation energy", "method": {"name": "r²SCAN", "program": "our DFT code", "known_error": "On alloys and other crystals with few anions or none in our tests, it missed measured formation enthalpies by 0.05 eV per atom and volumes by 1.5% on average."}, "notes": ["A learned potential took the relaxation's first steps, and DFT finished it. No distortion of lower symmetry was looked for, except any that an order of spins or orbitals brings, so the crystal may be unstable against one.", "The values with spin–orbit coupling rest on a further run, with no atom moved. All the others leave it out. In our tests on six compounds, our DFT code and VASP differed by 0.01 eV per atom on average in the coupling's effect on the formation energy.", "The hull is built from a list of measured and predicted phases of these elements, in the same method. Most of those were relaxed by a learned potential and then loosely by DFT, which in a few left the potential's cell as it was.", "In our tests the cohesive energies of 22 transition metals missed by 0.4 eV per atom on average, and a compound carries its elements' errors in proportion.", "The states at the Fermi level are averaged over about 0.1 eV.", "The formation energy is relative to fcc Ca, fcc Pt and tetragonal In.", "Our list of phases has no other structure of this formula, so none was compared."], "structure": {"cell": {"a": 10.112, "b": 5.687, "c": 8.136, "beta": 104.57}, "sites": [["Ca", "8f", 0.1488, 0.1483, 0.1488], ["Pt", "8f", 0.1364, 0.3606, 0.503], ["In", "4e", 0, 0.6512, 0.25]], "relaxed_in": "r²SCAN", "before_relaxation": {"source": "a calculated one from the Materials Project", "space_group": "C2/c", "cell": {"a": 10.108, "b": 5.704, "c": 8.147, "beta": 104.65}, "sites": [["Ca", "8f", 0.1487, 0.1479, 0.149], ["Pt", "8f", 0.1367, 0.3608, 0.503], ["In", "4e", 0, 0.6519, 0.25]]}}, "values": {"formation_energy_eV_per_atom": -0.988, "energy_above_hull_meV_per_atom": 0, "cohesive_energy_eV_per_atom": 4.57, "band_gap_eV": 0.0, "states_at_fermi_level_per_eV_per_atom": 0.32, "unenhanced_sommerfeld_coefficient_mJ_per_K2_per_mol_of_atoms": 0.75, "density_g_per_cm3": 8.58, "volume_Å3_per_atom": 22.64, "magnetic_order": "none", "formation_energy_with_spin_orbit_eV_per_atom": -0.957, "band_gap_with_spin_orbit_eV": 0.0, "states_at_fermi_level_with_spin_orbit_per_eV_per_atom": 0.34, "dimensions_of_bonding": 3, "is_polar": false, "nearest_neighbours_Å": {"Pt–Pt": 2.63, "Pt–In": 2.71, "Ca–Pt": 3.03}, "neighbours": {"Ca": "6 Pt at 3.03 to 3.20 Å, 4 In at 3.40 to 3.44 Å and 5 Ca at 3.65 to 3.78 Å", "Pt": "2 Pt at 2.63 and 3.17 Å, 2 In at 2.71 and 2.73 Å and 6 Ca at 3.03 to 3.20 Å", "In": "4 Pt (2 at 2.71 and 2 at 2.73 Å) and 8 Ca at 3.40 to 3.44 Å [distorted icosahedron]"}, "lowest_mixture_of_other_formulas": [{"formula": "CaPtIn", "space_group": "Pnma", "share_of_atoms": 0.6, "formation_energy_eV_per_atom": -0.944, "structure_is_from": "the Materials Project"}, {"formula": "CaPt", "space_group": "P6_3/mmc", "share_of_atoms": 0.4, "formation_energy_eV_per_atom": -0.971, "structure_is_by_analogy": true}], "energy_above_that_mixture_meV_per_atom": -34}, "notes_on_the_results": {"notes": ["The relaxed crystal is itself among the listed phases, one from the Materials Project, and the Materials Project or the COD lists a sample in its space group.", "No lower state came from starting with parallel spins."]}, "run_times": {"relaxation_and_ground_state": ["Our DFT code, r²SCAN single point, 2 runs (10 atoms): 8 s (144 k-points, light settings) and 22 s (48 k-points, spin-polarised) on 4 vCPUs (AMD EPYC).", "Our DFT code, r²SCAN single point, 3 runs (10 atoms): from 7 s (405 k-points) to 20 s (144 k-points, spin-polarised, light settings) on 16 vCPUs (AMD EPYC), summing to 37 s.", "Our DFT code, r²SCAN relaxation (10 atoms, 192 k-points, 4 steps): 15 s on 16 vCPUs (AMD EPYC).", "Our DFT code, r²SCAN single point with band energies (10 atoms, 200 k-points, bands at 297 k-points): 16 s on 16 vCPUs (AMD EPYC).", "Our DFT code, r²SCAN single point with density of states (10 atoms, 90 k-points, 720-point k-mesh for the density of states): 7 s on 16 vCPUs (AMD EPYC).", "Our DFT code, r²SCAN+SOC single point with density of states (10 atoms, 90 k-points, 720-point k-mesh for the density of states): 4.3 min on 16 vCPUs (Intel Xeon).", "Together these used 91 vCPU-minutes."]}}